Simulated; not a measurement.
{"formula": "PbPdP2O7", "space_group": "Pnma", "property": "electric field gradients and quadrupole couplings", "method": {"name": "r²SCAN", "program": "dft", "known_error": "In our tests on 74 crystals, 83 quadrupole couplings of various elements lay typically 10% from the measured ones, and within 25% four times in five, though small ones can be far off."}, "notes": ["The gradients are for atoms at rest. Vzz is the tensor's principal value of largest size. A coupling is the size of eQVzz/h, for the isotope's tabulated quadrupole moment Q (Stone, IAEA, INDC(NDS)-0833, 2021). A site's number counts its element's sites in the structure's order.", "Spin–orbit coupling is left out, which can move the gradients at and beside Pb. In our tests it moved some heavy elements' by next to nothing, and Bi's in Bi₂Se₃ by over half.", "We haven't compared a gradient at Pb with measurement, so the known error doesn't cover it."], "caution": "The crystal's structure or ground state is in some doubt; see the notes after the results.", "structure": {"cell": {"a": 13.504, "b": 5.989, "c": 7.402}, "sites": [["Pb", "4c", 0.2425, 0.25, 0.2589], ["Pd", "4a", 0, 0, 0], ["P", "4c", 0.1224, 0.25, 0.715], ["P", "4c", 0.4117, 0.25, 0.823], ["O", "4c", 0.023, 0.25, 0.5956], ["O", "4c", 0.2095, 0.25, 0.5915], ["O", "4c", 0.3387, 0.25, 0.9726], ["O", "8d", 0.0949, 0.5351, 0.2083], ["O", "8d", 0.1192, 0.0375, 0.8341]], "relaxed_in": "r²SCAN", "starting_structure": "a calculated one from the Materials Project"}, "values": {"sites": {"Pb": {"Vzz_1e21_V_per_m2": -10.2, "asymmetry": 0.17}, "Pd": {"Vzz_1e21_V_per_m2": null}, "P1": {"Vzz_1e21_V_per_m2": 4.6, "asymmetry": 0.78}, "P2": {"Vzz_1e21_V_per_m2": 5.22, "asymmetry": 0.66}, "O1": {"Vzz_1e21_V_per_m2": 12.7, "asymmetry": 0.67, "Vzz_axis": "at 27° to its shortest bond (to P)", "isotope": "17O", "quadrupole_coupling_size_MHz": 7.86, "highest_NQR_line_MHz": 2.19}, "O2": {"Vzz_1e21_V_per_m2": 8.37, "asymmetry": 0.09, "Vzz_axis": "towards a neighbouring P", "isotope": "17O", "quadrupole_coupling_size_MHz": 5.18, "highest_NQR_line_MHz": 1.55}, "O3": {"Vzz_1e21_V_per_m2": 8.81, "asymmetry": 0.05, "Vzz_axis": "towards a neighbouring P", "isotope": "17O", "quadrupole_coupling_size_MHz": 5.46, "highest_NQR_line_MHz": 1.64}, "O4": {"Vzz_1e21_V_per_m2": -10.4, "asymmetry": 0.79, "Vzz_axis": "at 90° to its shortest bond (to P)", "isotope": "17O", "quadrupole_coupling_size_MHz": 6.46, "highest_NQR_line_MHz": 1.77}, "O5": {"Vzz_1e21_V_per_m2": -10.2, "asymmetry": 0.75, "Vzz_axis": "at 89° to its shortest bond (to P)", "isotope": "17O", "quadrupole_coupling_size_MHz": 6.32, "highest_NQR_line_MHz": 1.74}}}, "ground_state": {"method": "r²SCAN", "program": "dft", "energy_above_hull_meV_per_atom": 0, "magnetic_order": "none"}, "notes_on_the_results": {"notes": ["In 10²¹ V/m², Vzz comes out as −22.8 (asymmetry 0.04) at Pd. That isn't given as a value, since it's what is left of large parts that cancel, on which our codes have disagreed.", "By Löwdin's projections, O1's p orbital along the axis of Vzz holds 1.48 electrons, and the two across it 1.79 each on average; O4's p orbital along the axis of Vzz holds 1.84 electrons, and the two across it 1.60 each on average; O5's p orbital along the axis of Vzz holds 1.84 electrons, and the two across it 1.60 each on average. These counts move charge from anions to cations, so they compare only between sites with like neighbours, and to about 0.03 electron. In our tests such counts followed large changes of a gradient, but not always those of about 10%.", "The remaining notes are on the crystal's structure and ground state.", "In our tests on compounds of Rh, Ir, Pd, Pt or Au with oxygen or a halogen, so narrow a gap in r²SCAN was typically 45 to 65% narrower than HSE06's, which may itself be too wide."]}, "run_times": {"this_property": ["r²SCAN single point with electric field gradients (44 atoms, 64 k-points): 19 s on 16 vCPUs (AMD EPYC).", "r²SCAN single point (44 atoms, 64 k-points): 30 s on 16 vCPUs (AMD EPYC).", "Together these used 13 vCPU-minutes."]}}